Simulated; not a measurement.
{"formula": "Au(NO2)(NO3)4", "space_group": "P2_1/c", "property": "band gap", "method": {"name": "HSE06, without phonons or spin–orbit coupling, but for the values that name the coupling", "program": "dft", "known_error": ""}, "notes": ["If this gap lies between the filled and the empty d levels of Au, excitations within that shell can absorb light far below it.", "The change that spin–orbit coupling makes to the gap is from HSE06 made self-consistent with it.", "Coordinates of k are in the reciprocal axes of the conventional cell."], "values": {"band_gap_eV": 3.77, "gap_type": "indirect, but nearly direct", "valence_top_at": "Γ", "conduction_bottom_at": "zone-boundary point k = (0.5, 0, 0)", "least_direct_gap_eV": 3.79, "least_direct_gap_at": "zone-boundary point k = (0.5, 0, 0)", "band_gap_with_spin_orbit_eV": 3.8, "least_direct_gap_with_spin_orbit_eV": 3.82}, "structure": {"cell": {"a": 7.576, "b": 7.982, "c": 9.158, "beta": 118.59}, "sites": [["Au", "2a", 0, 0, 0], ["N", "2d", 0.5, 0, 0.5], ["N", "4e", 0.1372, 0.0707, 0.767], ["N", "4e", 0.3094, 0.744, 0.6426], ["O", "4e", 0.0233, 0.5447, 0.1967], ["O", "4e", 0.1758, 0.1124, 0.9223], ["O", "4e", 0.2269, 0.1562, 0.714], ["O", "4e", 0.2375, 0.6118, 0.689], ["O", "4e", 0.2477, 0.7317, 0.9946], ["O", "4e", 0.3879, 0.0983, 0.4862], ["O", "4e", 0.4333, 0.6726, 0.2562]], "relaxed_in": "r²SCAN+rVV10", "starting_structure": "a calculated one from the Open Quantum Materials Database"}, "ground_state": {"method": "r²SCAN+rVV10", "program": "dft", "energy_above_hull_meV_per_atom": 0, "band_gap_eV": 2.38, "band_gap_with_spin_orbit_eV": 2.37, "magnetic_order": "none"}, "run_times": {"this_property": ["HSE06 single point with band energies (40 atoms, 3×3×3 k-mesh, bands at 7 k-points): 41 s on 16 vCPUs (AMD EPYC).", "HSE06 single point with band energies (40 atoms, 12 k-points, bands at 2 k-points): 17 s on 16 vCPUs (AMD EPYC).", "HSE06+SOC single point with band energies (40 atoms, 12 k-points, bands at 2 k-points): 2.6 min on 32 vCPUs (Intel Xeon).", "Together these used 99 vCPU-minutes."]}}